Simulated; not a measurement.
{"formula": "Sr2InBiN", "space_group": "P4/mmm", "property": "plasma frequency and Fermi velocity", "method": {"name": "r²SCAN+rVV10", "program": "The DFT code and BoltzTraP2 26.3.1", "known_error": "In our tests on 28 metals, its plasma frequencies missed the measured ones by 13% in the median and were mostly too high, most of all in the magnets Fe and FeSn, at 1.7 and 2.6 times the measured."}, "notes": ["BoltzTraP2 interpolated the bands from 385 irreducible k-points. The sums over the Fermi surface are at 300 K, without spin–orbit coupling. The plasma frequency is Drude's, unscreened. All electrons are taken to have one mean free path λ, which isn't calculated. Correlations that make electrons heavier are left out."], "values": {"plasma_frequency_eV": 3.19, "rms_fermi_velocity_1e5_m_per_s": 8.35, "resistivity_times_mean_free_path_1e-16_ohm_m2": 42.1, "lowest_plasma_frequency_eV": 2.09, "highest_plasma_frequency_eV": 4.66, "resistivity_times_mean_free_path_along_best_axis_1e-16_ohm_m2": 21.1, "resistivity_times_mean_free_path_along_worst_axis_1e-16_ohm_m2": 84.0}, "structure": {"cell": {"a": 5.272, "c": 4.648}, "sites": [["Sr", "2e", 0, 0.5, 0.5], ["In", "1a", 0, 0, 0], ["Bi", "1c", 0.5, 0.5, 0], ["N", "1b", 0, 0, 0.5]], "relaxed_in": "r²SCAN+rVV10", "starting_structure": "a calculated one from the Alexandria database"}, "ground_state": {"method": "r²SCAN+rVV10", "program": "dft", "energy_above_hull_meV_per_atom": 91, "magnetic_order": "none"}, "notes_on_the_results": {"notes": ["The plasma frequency is 2.09 eV in the ab plane and 4.66 along c, with a root mean square of 3.19. On their own k-mesh, these sums have 0.14 states per eV and atom at the Fermi level.", "The resistivity times λ is 84.0 × 10⁻¹⁶ Ω m² in the ab plane and 21.1 along c, with a harmonic mean of 42.1."]}, "run_times": {"this_property": ["r²SCAN+rVV10 single point with band energies, 2 runs (5 atoms, 360 k-points): 16 s (bands at 164 k-points) and 18 s (bands at 70 k-points) on 4 vCPUs (Intel Xeon).", "r²SCAN+rVV10 single point with band energies, 3 runs (5 atoms, 360 k-points): from 6 s (bands at 385 k-points) to 8 s (bands at 320 k-points) on 16 vCPUs (AMD EPYC), summing to 21 s.", "BoltzTraP2, band interpolation and Boltzmann transport, 3 runs (5 atoms): from 4 s (1 band, 70 irreducible k-points) to 5 s (2 bands, 385 irreducible k-points) on 4 vCPUs (Intel Xeon), summing to 13 s.", "Together these used 8.7 vCPU-minutes."]}}